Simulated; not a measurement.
{"series": "Fluorite oxides with 1 Be on cation sites and 1 anion vacancy, in a cell of 32 formula units, as a (111) film at +2% strain", "what_changes": "the host", "about": "These values are gathered from the members' own records, and the series may have further members that aren't given here. A pair of members is compared in the methods that have both. The methods disagree on it if two put it in opposite orders, each by more than any stated margin, and it's otherwise too close to tell if one is within that margin. Signs are counted likewise. A percentage is null where the mean size is within the margin. Agreement between methods doesn't show that they're right.", "quantities": [{"quantity": "the monoclinic (P2₁/c) phase's energy over that of the polar phase in the film's named orientation, in meV per formula unit"}, {"quantity": "the tetragonal (P4₂/nmc) phase's energy over that of the polar phase in the film's named orientation, in meV per formula unit"}, {"quantity": "the best-oriented polar phase's energy over that of the polar phase in the film's named orientation, in meV per formula unit"}, {"quantity": "the polar phase's gap, in eV", "methods_and_checks": ["DFT, from structures that the learned potential PET-MAD proposed. Each semilocal functional has its own relaxations, and any other method is a single point on those of r²SCAN+rVV10. A film is a bulk cell, strained from its own composition's stress-free polar phase. The gap counts a defect's level. The nearest checks against measurements follow. The HSE06 gap, against a film of Hf0.5Zr0.5O2: 6% too high on 1 value (mark 10%). This met our marks."], "members": [{"member": "Hf0.5Zr0.5O2", "r²SCAN+rVV10": 4.28, "r²SCAN": 4.32, "PBEsol": 3.85, "LDA": 3.83, "HSE06": 5.45}, {"member": "HfO2", "r²SCAN+rVV10": 4.5, "r²SCAN": 4.58, "PBEsol": 4.06, "LDA": 3.99, "HSE06": 5.69}, {"member": "ZrO2", "r²SCAN+rVV10": 4.16, "r²SCAN": 4.22, "PBEsol": 3.7, "LDA": 3.67, "HSE06": 5.3}], "agreement": {"margin": 0.03, "all methods": {"on_each_member's_sign": {"agree": 3, "disagree": 0}, "on_each_pair's_order": {"agree": 3, "disagree": 0}}, "r²SCAN against r²SCAN+rVV10": {"on_each_member's_sign": {"agree": 3, "disagree": 0}, "on_each_pair's_order": {"agree": 3, "disagree": 0}, "mean_difference": 0.06, "mean_absolute_difference_as_percent_of_the_mean_size": 1.4, "mean_absolute_difference_in_changes_between_members_as_percent_of_their_mean_size": 11.8}, "PBEsol against r²SCAN+rVV10": {"on_each_member's_sign": {"agree": 3, "disagree": 0}, "on_each_pair's_order": {"agree": 3, "disagree": 0}, "mean_difference": -0.443, "mean_absolute_difference_as_percent_of_the_mean_size": 10.3, "mean_absolute_difference_in_changes_between_members_as_percent_of_their_mean_size": 8.8}, "LDA against r²SCAN+rVV10": {"on_each_member's_sign": {"agree": 3, "disagree": 0}, "on_each_pair's_order": {"agree": 3, "disagree": 0}, "mean_difference": -0.483, "mean_absolute_difference_as_percent_of_the_mean_size": 11.2, "mean_absolute_difference_in_changes_between_members_as_percent_of_their_mean_size": 17.6}, "HSE06 against r²SCAN+rVV10": {"on_each_member's_sign": {"agree": 3, "disagree": 0}, "on_each_pair's_order": {"agree": 3, "disagree": 0}, "mean_difference": 1.17, "mean_absolute_difference_as_percent_of_the_mean_size": 27.0, "mean_absolute_difference_in_changes_between_members_as_percent_of_their_mean_size": 14.7}}}, {"quantity": "the barrier to uniform reversal by the tetragonal structure, in meV per formula unit"}, {"quantity": "the barrier to uniform reversal across the cation planes, in meV per formula unit"}, {"quantity": "the barrier on the lowest free path found, in meV per formula unit"}, {"quantity": "the polarisation that reverses by the tetragonal structure, in μC/cm²", "methods_and_checks": ["DFT, from structures that the learned potential PET-MAD proposed. Each semilocal functional has its own relaxations, and any other method is a single point on those of r²SCAN+rVV10. A film is a bulk cell, strained from its own composition's stress-free polar phase. The nearest checks against measurements follow, for r²SCAN+rVV10. The polarisation by the tetragonal route, against spontaneous ones inferred from Y-doped HfO2 films: 12% off on 3 values (mark 20%). This met our marks. That polarisation, against √3 times the remanent one of (111) HfO2 films with Ce, Y or Zr: 2.1 times as large on 5 values (mark 20%); the changes are 46% off; 2 of 2 go the right way. This missed our marks. A remanent value counts only the part of a film that is polar and switches."], "members": [{"member": "Hf0.5Zr0.5O2", "r²SCAN+rVV10": 39.4, "r²SCAN": 37.3, "PBEsol": 40.6, "LDA": 42.2}, {"member": "HfO2", "r²SCAN+rVV10": 43.9, "r²SCAN": 41.5, "PBEsol": 44.4, "LDA": 47.3}, {"member": "ZrO2", "r²SCAN+rVV10": 41.8, "r²SCAN": 39.2, "PBEsol": 42.8, "LDA": 45.2}], "agreement": {"margin": 0.3, "all methods": {"on_each_member's_sign": {"agree": 3, "disagree": 0}, "on_each_pair's_order": {"agree": 3, "disagree": 0}}, "r²SCAN against r²SCAN+rVV10": {"on_each_member's_sign": {"agree": 3, "disagree": 0}, "on_each_pair's_order": {"agree": 3, "disagree": 0}, "mean_difference": -2.37, "mean_absolute_difference_as_percent_of_the_mean_size": 5.7, "mean_absolute_difference_in_changes_between_members_as_percent_of_their_mean_size": 11.1}, "PBEsol against r²SCAN+rVV10": {"on_each_member's_sign": {"agree": 3, "disagree": 0}, "on_each_pair's_order": {"agree": 3, "disagree": 0}, "mean_difference": 0.9, "mean_absolute_difference_as_percent_of_the_mean_size": 2.2, "mean_absolute_difference_in_changes_between_members_as_percent_of_their_mean_size": 15.6}, "LDA against r²SCAN+rVV10": {"on_each_member's_sign": {"agree": 3, "disagree": 0}, "on_each_pair's_order": {"agree": 3, "disagree": 0}, "mean_difference": 3.2, "mean_absolute_difference_as_percent_of_the_mean_size": 7.7, "mean_absolute_difference_in_changes_between_members_as_percent_of_their_mean_size": 13.3}}}, {"quantity": "the polarisation that reverses across the cation planes, in μC/cm²", "methods_and_checks": ["DFT, from structures that the learned potential PET-MAD proposed. Each semilocal functional has its own relaxations, and any other method is a single point on those of r²SCAN+rVV10. A film is a bulk cell, strained from its own composition's stress-free polar phase. The nearest checks against measurements follow, for r²SCAN+rVV10. The polarisation by the tetragonal route, against spontaneous ones inferred from Y-doped HfO2 films: 12% off on 3 values (mark 20%). This met our marks. That polarisation, against √3 times the remanent one of (111) HfO2 films with Ce, Y or Zr: 2.1 times as large on 5 values (mark 20%); the changes are 46% off; 2 of 2 go the right way. This missed our marks. A remanent value counts only the part of a film that is polar and switches."], "members": [{"member": "Hf0.5Zr0.5O2", "r²SCAN+rVV10": 75.2, "r²SCAN": 76.7, "PBEsol": 74.9, "LDA": 74.6}, {"member": "HfO2", "r²SCAN+rVV10": 75.7, "r²SCAN": 77.3, "PBEsol": 75.6, "LDA": 74.9}, {"member": "ZrO2", "r²SCAN+rVV10": 76.2, "r²SCAN": 78.3, "PBEsol": 76.1, "LDA": 75.6}], "agreement": {"margin": 0.3, "all methods": {"on_each_member's_sign": {"agree": 3, "disagree": 0}, "on_each_pair's_order": {"agree": 2, "disagree": 0, "too_close_to_tell": 1}}, "r²SCAN against r²SCAN+rVV10": {"on_each_member's_sign": {"agree": 3, "disagree": 0}, "on_each_pair's_order": {"agree": 3, "disagree": 0}, "mean_difference": 1.73, "mean_absolute_difference_as_percent_of_the_mean_size": 2.3, "mean_absolute_difference_in_changes_between_members_as_percent_of_their_mean_size": 60.0}, "PBEsol against r²SCAN+rVV10": {"on_each_member's_sign": {"agree": 3, "disagree": 0}, "on_each_pair's_order": {"agree": 3, "disagree": 0}, "mean_difference": -0.167, "mean_absolute_difference_as_percent_of_the_mean_size": 0.2, "mean_absolute_difference_in_changes_between_members_as_percent_of_their_mean_size": 20.0}, "LDA against r²SCAN+rVV10": {"on_each_member's_sign": {"agree": 3, "disagree": 0}, "on_each_pair's_order": {"agree": 2, "disagree": 0, "too_close_to_tell": 1}, "mean_difference": -0.667, "mean_absolute_difference_as_percent_of_the_mean_size": 0.9, "mean_absolute_difference_in_changes_between_members_as_percent_of_their_mean_size": 20.0}}}]}